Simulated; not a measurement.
{"formula": "Cu2Ga2Te3Se", "space_group": "C2", "property": "piezoelectric response", "method": {"name": "r²SCAN+rVV10, from the Berry phases and stresses of strained cells, the Born charges and the vibrations at Γ, at 0 K, with the response to a field in r²SCAN", "program": "dft", "known_error": "In our tests of r²SCAN on three crystals like wurtzite, d₃₃ was 2 to 20% from the measured one, and a soft crystal's coefficients, or those whose electrons' and atoms' parts largely cancel, can be much further off."}, "notes": ["The coefficients are the independent ones of one domain, in Voigt's notation, with x along a and y in the plane of a and b. e is for a held strain, and d for a free crystal.", "The values leave out spin–orbit coupling.", "The remaining notes are on the crystal's structure and ground state.", "r²SCAN+rVV10 puts Cu's and Ag's filled d levels too high, so such a compound's gap is typically 0.6 to 1.1 eV too narrow, and can close.", "With spin–orbit coupling a gap in r²SCAN+rVV10 is usually too narrow, so it needn't be nearer the real one than the gap without."], "caution": "Some of these results are doubtful; see the notes after them.", "structure": {"cell": {"a": 13.085, "b": 5.904, "c": 5.892, "beta": 116.36}, "sites": [["Cu", "4c", 0.1189, 0, 0.8558], ["Ga", "4c", 0.1216, 0.4752, 0.3824], ["Te", "2a", 0, 0.7449, 0], ["Te", "4c", 0.2497, 0.736, 0.7633], ["Se", "2b", 0, 0.2322, 0.5]], "relaxed_in": "r²SCAN+rVV10", "starting_structure": "a calculated one from the Open Quantum Materials Database"}, "values": {"largest_longitudinal_e_C_per_m2": 0.12, "largest_longitudinal_d_pC_per_N": 1.5, "largest_shear_d_pC_per_N": 2.5, "size_of_hydrostatic_d_pC_per_N": 0.3, "largest_longitudinal_g_mV_m_per_N": 12.7, "largest_thickness_coupling_k2_percent": 0.1, "largest_shear_thickness_coupling_k2_percent": 0.2, "largest_clamped_film_e31f_C_per_m2": 0.12, "largest_harvesting_figure_GPa": 0.1, "e_C_per_m2": {"e14": -0.06, "e16": 0.08, "e21": 0.1, "e22": 0.0, "e23": -0.04, "e25": -0.06, "e34": -0.05, "e36": -0.05}, "d_pC_per_N": {"d14": -1.5, "d16": 2.0, "d21": 1.1, "d22": -0.4, "d23": -0.5, "d25": -1.9, "d34": -1.2, "d36": -1.3}, "elastic_constants_GPa": {"C11": 99.1, "C12": 48.5, "C13": 35.7, "C22": 85.5, "C23": 49.2, "C33": 98.3, "C44": 39.0, "C55": 26.1, "C66": 39.9, "C15": -10.4, "C25": 0.5, "C35": 9.6, "C46": -0.3}}, "ground_state": {"method": "r²SCAN+rVV10", "program": "dft", "energy_above_hull_meV_per_atom": 12, "magnetic_order": "none"}, "notes_on_the_results": {"notes": ["The longitudinal e is largest in size along (x, y, z) = (−0.77, 0.58, 0.29), at +0.12 C/m². Of that, +0.72 comes from the electrons with the atoms held, and −0.60 from the atoms' shifts.", "A plate's most nearly longitudinal thickness vibration has a coupling k² of up to 0.1%, with the plate's normal along (x, y, z) = (−0.76, 0.58, 0.29). Along it, the static permittivity with the cell held is 13.3, and the stiffness against stretching is 114 GPa. A shear thickness vibration's k² is up to 0.2%, with the normal along (x, y, z) = (−0.94, 0.00, 0.35). Its motion is along (x, y, z) = (0.00, 1.00, 0.00), with an e of 0.10 C/m² in size and a stiffness at zero field of 40.0 GPa. The static permittivity along that normal is 13.6.", "In a film that its substrate holds in the plane, the transverse coefficient e₃₁,f, which is the charge on its faces for a stretch in the plane, is up to 0.12 C/m² in size, with the film's normal along b. With that normal, e₃₁,f is +0.12 C/m² for a stretch along (x, y, z) = (0.93, 0.00, −0.37), against −0.07 for one across that. Of the +0.12, +0.62 comes from the electrons with the atoms held, and −0.50 from the atoms' shifts, to which the vibration at 210 cm⁻¹ (70% Ga and 29% Te, by kinetic energy) gives −0.31. The harvesting figure e₃₁,f²/ε is up to 0.1 GPa, with the normal along b, where the film's relative permittivity is 12.7.", "In size, the largest longitudinal d is 1.5 pC/N, along (x, y, z) = (−0.77, 0.55, 0.31). The largest voltage coefficient g of a plate with electrodes on its faces, which is d over the free crystal's permittivity, both along its normal, is 12.7 mV m/N, along (x, y, z) = (−0.77, 0.56, 0.31). The largest shear coefficient of any cut is 2.5 pC/N in size, with the field along (x, y, z) = (−0.94, 0.00, 0.34), and the shear in a plane that contains the field. The hydrostatic coefficient, which is the polarisation that an equal pressure on all sides gives, is 0.3 pC/N in size. For a field along the polar axis, in whichever sense gives the larger result, the least of the three principal strain coefficients is −0.9 pC/N.", "The electrons' and the atoms' parts largely cancel, so e and the figures that follow from it are rough."]}, "run_times": {"this_property": ["r²SCAN+rVV10 finite-difference Γ-point phonons with their ground state (8 atoms, 200 k-points): 3.4 min on 16 vCPUs (AMD EPYC).", "r²SCAN DFPT permittivity and Born charges with their ground state (8 atoms, 200 k-points, further k-points of its own for the field's response): 2.8 min on 16 vCPUs (AMD EPYC).", "r²SCAN+rVV10 single point with Berry-phase polarisation, 9 runs (8 atoms, 8×8×8 k-mesh): 65 s to 1.9 min each on 16 vCPUs (AMD EPYC), summing to 13 min.", "Together these used 5.2 vCPU-hours."]}}